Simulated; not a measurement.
{"formula": "MgPd3O6", "space_group": "Cmmm", "property": "orbital make-up of the electronic states", "method": {"name": "r²SCAN, with Löwdin's projections of the states", "program": "our DFT code", "known_error": "In our tests on 61 crystals, our DFT code and VASP agreed within 0.05 eV on a centre and 1 point on a share nine times in ten, but another choice of orbitals often changes a share by 10 to 60% of itself, and typically moves a centre by 0.1 eV, or by 0.3 for an early metal's d and 0.7 for a metal's p."}, "notes": ["Our DFT code projects the states on free atoms' orbitals, made orthogonal by Löwdin's method, and our own script averages over energy, so counts and shares are approximate.", "A shell's centre is the mean energy of the middle 80% of its filled states, over all its element's atoms, and its marks are the means around their 10% and 90% points. Its count includes its share of the bonds, so a formally empty shell has one too.", "What a shell has below the lowest energy that is counted, as in the 2s bands of N, O and F, is left out, so its count can be short.", "Energies are from the valence-band top, and states are counted down to −12 eV. A shell may have gaps between its marks, so its centre is a mean and needn't be a level. Weight in a distant band can pull a mark far out, and the centre too.", "The shares of the highest filled and the lowest empty state are means over any states that are degenerate with them. Those within 0.3 eV can differ, since a flatter band nearby can outweigh that state.", "The rest of the states lies in shells that aren't named, such as most elements' outer s, or in no orbital, as between the atoms. Most metals' empty p shells aren't projected on, so their neighbours' counts and shares take in part of that weight."], "caution": "The crystal's structure or ground state is in some doubt; see the notes after the results.", "values": {"filled_shells": {"Pd 4d": {"electrons_per_atom": 8.1, "centre_eV": -3.79, "lower_mark_eV": -7.1, "upper_mark_eV": -1.3}, "O 2p": {"electrons_per_atom": 4.9, "centre_eV": -4.12, "lower_mark_eV": -7.1, "upper_mark_eV": -1.4}}, "shares_within_0.3_eV_of_the_valence_band_top_percent": {"Pd 4d": 70, "O 2p": 22, "the rest": 8}, "shares_within_0.3_eV_of_the_conduction_band_bottom_percent": {"Pd 4d": 50, "O 2p": 39, "the rest": 11}, "shares_of_the_highest_filled_state_percent": {"Pd 4d": 64, "O 2p": 29, "the rest": 7}, "shares_of_the_lowest_empty_state_percent": {"Pd 4d": 52, "O 2p": 38, "the rest": 10}}, "structure": {"cell": {"a": 7.088, "b": 9.879, "c": 3.13}, "sites": [["Mg", "2a", 0, 0, 0], ["Pd", "2b", 0.5, 0, 0], ["Pd", "4f", 0.25, 0.25, 0.5], ["O", "4j", 0, 0.1496, 0.5], ["O", "8p", 0.2104, 0.3734, 0]], "relaxed_in": "r²SCAN", "starting_structure": "a calculated one from the Open Quantum Materials Database"}, "ground_state": {"method": "r²SCAN", "program": "our DFT code", "energy_above_hull_meV_per_atom": 0, "magnetic_order": "none"}, "notes_on_the_results": {"notes": ["The remaining notes are on the crystal's structure and ground state.", "In r²SCAN, a gap as narrow as this crystal's is often half the real one, or less."]}, "run_times": {"this_property": ["Our DFT code, r²SCAN single point with density of states (10 atoms, 225 k-points, 1,800-point k-mesh for the density of states): 18 s on 16 vCPUs (AMD EPYC)."]}}